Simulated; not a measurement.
{"formula": "WP5O15", "space_group": "P2_1/m", "property": "altermagnetism and spin splitting", "method": {"name": "r²SCAN+U+rVV10 (U = 3 eV on W)", "program": "dft", "known_error": "Its classing of a given order agreed with a second analysis for all 137 antiferromagnets in our tests, so it is as sure as the calculated order and structure."}, "notes": ["The values leave out spin–orbit coupling.", "The remaining notes are on the crystal's structure and ground state.", "The magnetic orders were compared without spin–orbit coupling, which is strong on W, and can change which is lowest.", "r²SCAN+U+rVV10 can choose the wrong magnetic order, or give one to a crystal that really has none.", "A U can give moments to a compound with one d electron that really has none, as it does the metal SrVO₃, and VO₂, whose ions really pair."], "caution": "The crystal's structure or ground state is in some doubt; see the notes after the results.", "structure": {"cell": {"a": 5.19, "b": 13.76, "c": 8.347, "beta": 103.51}, "sites": [["W", "2a", 0, 0, 0], ["P", "2e", 0.0508, 0.25, 0.4564], ["P", "4f", 0.1559, 0.0812, 0.66], ["P", "4f", 0.4954, 0.1432, 0.9838], ["O", "2e", 0.3403, 0.25, 0.4842], ["O", "2e", 0.4509, 0.25, 0.0382], ["O", "2e", 0.8547, 0.25, 0.2995], ["O", "4f", 0.002, 0.5348, 0.2159], ["O", "4f", 0.0322, 0.6615, 0.4248], ["O", "4f", 0.2124, 0.6207, 0.9797], ["O", "4f", 0.2821, 0.0116, 0.5737], ["O", "4f", 0.3387, 0.0765, 0.0696], ["O", "4f", 0.381, 0.1424, 0.7955]], "relaxed_in": "r²SCAN+U+rVV10 (U = 3 eV on W)", "starting_structure": "a calculated one from the Alexandria database"}, "values": {"is_altermagnet": false, "largest_spin_moment_within_a_sphere_μB": 0.43, "best_other_order_less_best_altermagnet_meV_per_magnetic_atom": -1.9}, "ground_state": {"method": "r²SCAN+U+rVV10", "program": "dft", "energy_above_hull_meV_per_atom": 100, "magnetic_order": "antiferromagnetic"}, "notes_on_the_results": {"notes": ["In the calculated order, spins are opposed in all of the W–W pairs at 5.19 Å and in all at 6.88 Å. The real crystal's pattern can be another.", "It isn't an altermagnet, since a translation takes one spin's atoms to the other's, which makes the two spins' bands the same at every k-point. Of the orders that were searched, the best altermagnet lies 1.9 meV per W higher. That compares the best order of each sort on the structure and k-points of the search's rougher runs, and so leaves out what each gains by relaxing.", "The remaining notes are on the crystal's structure and ground state.", "The gap in r²SCAN+U+rVV10 may be too narrow, but a U on Mo or W can also open a gap in a crystal that is really a metal."]}}